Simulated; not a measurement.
{"formula": "Ba3Ho2P4S16", "space_group": "Pbcn", "property": "the band gap in LAK, TASK, mTASK or HLE17, semilocal stand-ins for a hybrid", "method": {"name": "a meta-GGA made for gaps, starting from the crystal as relaxed in r²SCAN", "program": "VASP 6.6.1", "settings": {"functional": "mTASK"}, "run_in": "mTASK", "in_general": "Each meta-GGA is self-consistent on the ground state's structure and magnetic order, without spin–orbit coupling. Against measured gaps, our mean signed errors for s–p semiconductors and for insulators over 4.5 eV were: TASK +0.1 and −0.5 eV, mTASK +0.4 and +0.5, LAK −0.2 and −2.4, HLE17 −0.3 and −1.7, and r²SCAN −0.6 and −2.5. All were low for oxides with empty d shells, and TASK averaged −0.7 in oxides and fluorides. VASP gives the levels, and our own scripts find the band edges. Any check in GPAW calls Libxc through a wrapper of our own for LAK and HLE17, and makes some of its PAW files afresh.", "caveats": ["Our PAW files hold the 4f electrons of Ho in the core, as those of a trivalent ion, so its 4f moments and levels are left out unless a method treats that shell by name."]}, "structure": {"cell": {"a": 19.261, "b": 10.336, "c": 12.676}, "sites": [["Ba", "4c", 0, 0.1171, 0.25], ["Ba", "8d", 0.227, 0.2104, 0.6085], ["Ho", "8d", 0.0732, 0.3721, 0.8874], ["P", "8d", 0.1023, 0.4952, 0.1399], ["P", "8d", 0.131, 0.0638, 0.9514], ["S", "8d", 0.0163, 0.388, 0.0988], ["S", "8d", 0.0321, 0.1209, 0.915], ["S", "8d", 0.0683, 0.3207, 0.6701], ["S", "8d", 0.1471, 0.0705, 0.1123], ["S", "8d", 0.15, 0.1142, 0.3939], ["S", "8d", 0.1515, 0.434, 0.2697], ["S", "8d", 0.1669, 0.4951, 0.514], ["S", "8d", 0.1912, 0.2097, 0.8857]], "relaxed_in": "r²SCAN", "starting_structure": "a measured one from the Crystallography Open Database"}, "values": {"band_gap_in_mTASK_in_eV": 3.78, "excess_of_the_least_direct_gap_over_the_band_gap_in_mTASK_in_eV": 0}, "notes_on_the_results": {"notes": ["Band gap in mTASK, by VASP, on the structure that r²SCAN gave: 3.78 eV, direct, at a point near k = (0, 0, 0.17). Here k is in the reciprocal axes of the conventional cell.", "Band gap in r²SCAN itself, by our DFT code in the ground state: 2.74 eV, indirect, from Γ to a point near k = (0.02, 0.27, 0.26)."]}, "run_times": {"this_calculation": ["VASP, mTASK ground state and band-edge search (100 atoms, 4 k-points): 4.4 h on 60 vCPUs (Intel Xeon)."]}}